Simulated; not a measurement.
{"material": "amorphous Hf₈₉Al₁₁ oxynitride with 7% N", "nominal_atomic_percent": {"Al": 3.82, "Hf": 30.91, "N": 4.57, "O": 60.7}, "how_its_cells_were_made": "The learned potential PET-MAD-S 1.6 cooled 6 melts of about 99 atoms (starting temperature 4400 to 4500 K) at 96 to 290 K/ps, with its pressure corrected to DFT's, to 45% of their starting temperature, and then to 300 K in a few ps. VASP, in r²SCAN+rVV10 without spin, then relaxed each glass's atoms and volume at 0 K. Springs kept the hot anions from pairing. So fast a quench leaves more disorder than a real glass has, and the composition may really crystallise or unmix.", "cells": 6, "density": {"method": "The volume that VASP's r²SCAN+rVV10 gave after the learned potential's quench.", "known_error": "It was 4% from the measured density (root mean square) in 45 oxide glasses and dense films.", "g_per_cm3": 9.11}, "thermal_conductivity": {"method": "Calculated by the harmonic theory of Allen and Feldman, in r²SCAN+rVV10 without spin, by our plane-wave PAW DFT code. That relaxed each cell's atoms again at its volume, to 0.003 eV/Å, and found its force constants by perturbation theory, at 500 eV and Γ. They were interpolated to 4×4×4 wavevectors, with the long-ranged forces of the Born charges. A mode's diffusivity sums its couplings to the others by the heat flux, and we gave that sum's delta function a Gaussian's standard deviation of 1.2 meV, which is four spacings of the lower half of the modes. The modes have Bose–Einstein statistics, and the structure is frozen at every temperature. Anharmonicity, the long free paths of sound waves, any electrons' heat and a film's interfaces are left out.", "known_error": "It usually reads low, and it failed its check on films. For about 55 bulk oxide glasses at room temperature, it gave a median 0.8 of the measured value, and 0.65 to 1.1 for eight in ten. About a quarter of those were measured as diffusivities, which we multiplied by our own heat capacities. For 19 oxide and nitride films the median was 0.8 too, but that range was 0.5 to 1.6, and it predicted the changes between one laboratory's films no better than assuming none. In–Zn and In–Ga–Zn oxides read 0.45 to 0.75, and no oxide of Hf or Zr could be checked. Other temperatures are nearly unchecked, and the cold values can be much lower still, as Si₃N₄'s was at 100 K.", "numerical_tests": "In tests on three to fourteen oxide cells each, other k-points, a higher cutoff or HSE06 moved the value at 300 K by under 2%. Twice the atoms moved Al₂O₃'s by 2%, and SiO₂'s by −1 ± 8%. VASP's force constants, with our own sum, agreed within 3% in two cells.", "at_300_k_w_per_m_k": 0.841, "its_standard_error_over_the_cells": 0.01, "by_cell_at_300_k_w_per_m_k": {"1": 0.846, "2": 0.798, "3": 0.873, "4": 0.848, "5": 0.856, "6": 0.828}, "thermal_diffusivity_at_300_k_mm2_per_s": 0.33, "by_temperature_w_per_m_k": {"100 K": 0.398, "150 K": 0.556, "200 K": 0.681, "250 K": 0.774, "300 K": 0.841, "400 K": 0.927, "500 K": 0.975, "600 K": 1.0}}, "minimum_thermal_conductivity": {"method": "Cahill and Pohl's formula, for comparison, with the speeds of sound from Voigt's averages of VASP's r²SCAN+rVV10 elastic constants. For those a learned potential proposed how the ions follow a strain.", "known_error": "For about 75 oxides and nitrides, the value at 300 K was a median 1.0 times the measured one, and 0.7 to 1.6 for eight in ten. Such cells' Young's moduli average about a fifth under the measured ones, so the speeds are probably a tenth low.", "longitudinal_and_transverse_speeds_km_per_s": [4.91, 2.56], "at_300_k_w_per_m_k": 0.95, "at_high_temperature_w_per_m_k": 1.1}, "thermodynamics": {"method": "Our harmonic sums over the same r²SCAN+rVV10 modes of our DFT code, at constant volume.", "known_error": "They weren't checked against measurements. They leave out anharmonicity, expansion, the glass transition and the configurational entropy.", "heat_capacity_j_per_g_k": {"100 K": 0.116, "150 K": 0.173, "200 K": 0.219, "250 K": 0.254, "300 K": 0.28, "400 K": 0.314, "500 K": 0.333, "600 K": 0.345}, "vibrational_entropy_at_300_k_j_per_k_and_mole_of_atoms": 19.7, "zero_point_energy_mev_per_atom": 69.7}, "vibrations": {"method": "Our sums over the same harmonic r²SCAN+rVV10 modes and Allen–Feldman diffusivities of our DFT code, with the cells pooled. A participation ratio is 1 where all atoms share a mode's energy equally.", "known_error": "They weren't checked against measurements. In four cells of various glasses, VASP's wavenumbers agreed within about 5 cm⁻¹ (root mean square). So small a cell describes the lowest band poorly, and overstates a localised mode's participation ratio.", "columns": ["per cent of the modes", "their mean diffusivity in mm²/s", "per cent of the conductivity at 300 K", "their mean participation ratio at Γ", "per cent of the infrared intensity at Γ, by the Born charges of every cell"], "by_wavenumber_per_cm": {"0 to 50": [1.6, 0.819, 5.3, 0.14, 0.1], "50 to 100": [8.0, 0.455, 14.5, 0.22, 0.8], "100 to 150": [10.1, 0.374, 14.9, 0.25, 1.3], "150 to 200": [8.7, 0.318, 10.6, 0.3, 3.0], "200 to 250": [7.5, 0.244, 6.7, 0.34, 6.3], "250 to 300": [6.7, 0.271, 6.4, 0.33, 11.4], "300 to 350": [6.5, 0.301, 6.5, 0.35, 14.2], "350 to 400": [6.6, 0.316, 6.6, 0.34, 12.5], "400 to 450": [7.1, 0.32, 6.6, 0.34, 11.0], "450 to 500": [6.9, 0.314, 5.8, 0.33, 10.9], "500 to 550": [6.7, 0.292, 4.8, 0.32, 8.6], "550 to 600": [6.0, 0.288, 3.8, 0.3, 6.6], "600 to 650": [4.3, 0.293, 2.6, 0.28, 4.5], "650 to 700": [3.7, 0.282, 1.9, 0.28, 2.5], "700 to 750": [3.9, 0.252, 1.6, 0.24, 2.3], "750 to 800": [3.4, 0.213, 1.0, 0.19, 1.8], "800 to 850": [1.8, 0.159, 0.4, 0.11, 1.6], "850 to 900": [0.6, 0.053, 0.0, 0.04, 0.6], "900 to 950": [0.1, 0.031, 0.0, 0.03, 0.1]}}, "dielectric_response": {"method": "Perturbation theory in r²SCAN+rVV10 by our DFT code, on a shifted 2×2×2 mesh, with the ions' part from the harmonic modes at Γ. One soft mode can dominate that part in a cell, so these are medians over every cell.", "known_error": "These weren't themselves checked against measurements. In 356 oxide cells both constants were a median 2% above those of a method in VASP, whose static constant erred by about 25% against measured oxides. That one was 1.6 to 1.8 times too high for five of nine films with much La or Zr, and only 0.4 to 0.6 of the four highest measured constants, those of Nb₂O₅, SrTa₂O₆, LaLuO₃ and a bismuth borate.", "electronic_dielectric_constant": 4.5, "static_dielectric_constant": 20.6, "mean_born_charges_e": {"Al": 3.0, "Hf": 4.98, "N": -3.03, "O": -2.49}}, "notes_on_the_results": {"remarks": ["1 of the 6 melts showed Bragg peaks at first, and ended amorphous only when cooled again, faster."]}, "run_times": ["r²SCAN+rVV10 relaxation, perturbation theory with a field and Allen–Feldman sums in our DFT code, 6 runs (98 to 103 atoms): 707 to 928 s each on 16 vCPUs (AMD EPYC)."]}